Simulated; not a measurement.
{"subject": "A step of wet etching: the Si–H bond of Si(OSiH₃)₃–H, attacked in water by H₂O₂ with HF, as an oxidant, with 3 further water molecules", "context": "The cluster is a free molecule that stands for one site of silicon's native oxide, with no lattice to hold it. The etchant is met in mixtures of HF and H₂O₂. Clusters and etchants are crossed systematically, so this needn't be a workable etch, and one step's rate isn't a film's etch rate.", "cluster_smiles": "[SiH3]O[Si:1](O[SiH3])(O[SiH3])[H:2]", "etchant_smiles": "[OH:3][OH:4].F", "numbered_atoms": "1 is the centre, 2 leaves it, and 3 or an atom like it attacks, and parts from 4. Protons on N, O, S and halogens are free to move, so the names are of the starting forms.", "total_charge": 0, "method": {"search": "A learned potential (OrbMol-v2), with a correction for the solvent that we fitted to DFT, searched at random for the complexes, intermediates and saddles, with protons passing directly or by way of the other molecules. It kept only paths on which the named etchant breaks the named bond, though a water may bind the centre too, and which leave the cluster's other bonds whole. So an attack by another of the molecules, on another bond or on a capping group may be faster. Most of that search ran on a quicker network that we taught to copy the potential, which then refined the lowest. All structures are closed shells, so no path by way of radicals, or of the solid's own electrons and holes, was searched.", "structures_and_vibrations": "B3LYP-D4 in PySCF, in a C-PCM continuum of water with SMD's radii (but at least 2 Å for metals), then converged the lowest candidates, followed each saddle downhill to both its ends by relaxations in short steps, and gave the vibrations, by differences of its forces. Its basis is def2-SVP on H to F, and def2-TZVP on heavier atoms without the main groups' f functions, with diffuse functions on N, chalcogens and halogens. Every structure, vibration and energy here is from DFT or beyond. ", "energies": "Final energies are single points by PySCF, in the def2-TZVPD basis with density fitting, in SMD's continuum of water at 25 °C, with SMD18's radii for Br and I and at least 2 Å for each metal. Elements past Kr have def2's scalar-relativistic core potentials, and there is no other relativity, no spin–orbit coupling and no counterpoise correction. The second continuum is C-PCM, with 1.2 times the van der Waals radii (1.32 Å for H, and at least 2.4 Å for metals) and no surface tensions. The values in a vacuum are on the same structures. There most ions with two or more negative charges don't bind their last electrons, which only the basis holds in. CCSD(T) is a composite estimate of its basis limit in a vacuum, with ωB97M-V's solvation energy added: Hartree–Fock in quadruple zeta, MP2's correlation extrapolated from triple and quadruple zeta (both by PySCF), and Psi4's DLPNO-CCSD(T) less its local MP2 in triple zeta, with its normal cut-offs, but for a tight one on pairs and looser ones on triples. The bases are jun-cc-pV(n+d)Z for H, B to F and Al to Cl, cc-pwCVnZ for the d block, and aug-cc-pwCVnZ less its highest diffuse shell for the heavier p block, with core potentials from Cu on. The d block's outer cores and the heavier p block's d shells are correlated, and other cores are frozen. On 14 small reactions of ours, the local approximation was 0.014 eV (0.6% of their mean size) from canonical CCSD(T) on average, and at most 0.04 eV (3%), and bound every complex a little too weakly.", "charges_and_bond_orders": "Charges, Wiberg's bond orders (both in intrinsic atomic orbitals) and frontier levels are ωB97M-V's in SMD. Atoms are numbered by their lines in that point's own structure, and angles are in degrees.", "free_energies": "A free energy adds to each method's energy the zero-point and thermal terms of a rigid rotor and harmonic oscillator, with Grimme's free-rotor entropy for soft modes, at 1 mol/L. Each state is the lowest arrangement that was found for it, with no symmetry number or entropy of conformers, so values are for one bond. Changes of conformer and of hydrogen bonds, the moves of protons away from an intermediate's centre or within the reactants' and products' complexes, and a metal's uptake of water are all taken to be fast.", "barriers_and_rates": "The barrier is the largest rise in free energy along the path, from the separate reactants, their complex, or any intermediate that is reached before that rise's top. B3LYP-D4, with estimated thermal terms, judges which minima off the path are so reached. But where such a minimum seemed deep enough to raise the barrier, and its way in lay within about 30 kJ/mol of that top, ωB97M-V at 25 °C settles it for all methods. Every method's barrier is along the path that is lowest by ωB97M-V, which needn't be its own lowest. Rates are Eyring's, with no tunnelling or recrossing. The continuum is that of pure water at 25 °C at every temperature, which is a rough stand-in for a hot or concentrated bath, and its own entropy is counted in the energy. Bringing molecules together costs a gas's entropy here, so a barrier from the separate reactants probably grows too fast with temperature, by roughly 15 kJ/mol in 100 K, and these rates give no reliable activation energy."}, "known_errors": "These calculations missed their check against measurements, in every method. On 31 measured rates of molecules in water, ωB97M-V's barriers are 13 kJ/mol (17%) off on average, which is over a hundredfold in rate. It orders 49 of 53 clearly different pairs of molecules' rates rightly, but its differences are about as far off as the measured ones are large. Against 19 etch rates of Si, Ge and their compounds, each taken as one site's barrier, it's 27 kJ/mol (30%) off, and orders only 16 of 21 clear pairs rightly, so it doesn't predict selectivities. Its 22 activation energies are 30 kJ/mol (51%) too low on average. No molecule tested an oxidation, fluoride's attack on Si, or any bond of Si or Ge but Si–O, and nothing tested HfO₂, ZrO₂, a low-k film or any III–V compound but AlN. For Si–Si and Si–H bonds, ωB97M-V's barriers are 4 kJ/mol (5%) off on average against five etch rates of silicon, in baths with no oxidant. In our oxidations by peroxides, ωB97M-V is on average 14 kJ/mol (about 12% of the barrier) above CCSD(T) at 100 highest saddles whose O–O is over 1.7 Å, by up to 49, but on average level with it at 292 shorter ones. So a barrier with a long O–O is probably too high, and its choice between two mechanisms with unlike O–O lengths is unreliable. The products' complex is the lowest oxidised form that was found, which may lie further steps beyond the last saddle. In our own tests, three new searches in place of the one, with an earlier and less thorough way of following them up, moved 102 barriers by 4 kJ/mol (6%) on average, 13 of them by over 10, and by at most 26. Converging and vibrating the structures again in a triple-zeta basis on every atom moved 21 smaller cases' barriers by 1.2 kJ/mol (1.4%) on average, and by at most 4. The forces leave out the grid's response. Adding it, on a finer grid, moved 34 structures' free energies by 0.3 kJ/mol on average (0.4% of a typical barrier), and by at most 3.", "separate_reactants": {"about": "The zero of every level is the cluster alone at 1 mol/L, and the etchant together with its waters at 1 mol/L, each in the continuum. That leaves out the coming together of HF and H₂O₂ from a dilute bath, whose free energy is +10 kJ/mol by ωB97M-V at 1 mol/L, from three waters round each.", "cluster": {"centre": "Si3", "centre's_charge": 1.69, "centre's_neighbours": [{"atoms": "Si3–H11", "group": "H, which leaves", "length_ang": 1.463, "bond_order": 0.85, "charge": -0.19}, {"atoms": "Si3–O2", "group": "O(Si)", "length_ang": 1.627, "bond_order": 0.73, "charge": -1.02, "hydrogen_bonds_accepted": 0, "angle_from_the_leaving_atom": 109}, {"atoms": "Si3–O4", "group": "O(Si)", "length_ang": 1.628, "bond_order": 0.73, "charge": -1.02, "hydrogen_bonds_accepted": 0, "angle_from_the_leaving_atom": 109}, {"atoms": "Si3–O6", "group": "O(Si)", "length_ang": 1.628, "bond_order": 0.73, "charge": -1.02, "hydrogen_bonds_accepted": 0, "angle_from_the_leaving_atom": 109}], "highest_filled_eV": -10.949, "lowest_empty_eV": 0.882}, "etchant_with_its_waters": {"molecules": "H₂O₂ + HF + 3 H₂O", "highest_filled_eV": -10.851}}, "mechanism": "oxidation in several steps", "lowest_path_found": [{"point": "the reactants' complex", "molecules": "Si₄H₁₀O₃ + H₂O₂ + HF + 3 H₂O", "free_energy_at_25_C_kJ_per_mol": {"ωB97M-V": 36.9, "PBE0-D3(BJ)": 32.6, "r²SCAN-D4": 34.5, "LC-ωPBE-D3(BJ)": 34.5, "ωB97M-V in C-PCM": 37.1}, "energy_without_thermal_terms_by_ωB97M-V_kJ_per_mol": -21.6, "centre": "Si3", "centre's_charge": 1.67, "centre's_neighbours": [{"atoms": "Si3–H8", "group": "H, which leaves", "length_ang": 1.461, "bond_order": 0.86, "charge": -0.18}, {"atoms": "Si3–O2", "group": "O(Si)", "length_ang": 1.64, "bond_order": 0.72, "charge": -1.0, "hydrogen_bonds_accepted": 1, "angle_from_the_leaving_atom": 108}, {"atoms": "Si3–O4", "group": "O(Si)", "length_ang": 1.641, "bond_order": 0.71, "charge": -1.0, "hydrogen_bonds_accepted": 1, "angle_from_the_leaving_atom": 110}, {"atoms": "Si3–O6", "group": "O(Si)", "length_ang": 1.618, "bond_order": 0.76, "charge": -1.01, "hydrogen_bonds_accepted": 0, "angle_from_the_leaving_atom": 112}]}, {"point": "saddle 1", "what": "Between the two ends of its descents, Si3–O9 forms and H24 moves from O9 to F11.", "unstable_mode_per_cm": "130i", "that_mode_mostly_changes": ["O9–H24", "Si3–O9", "F11–H24"], "free_energy_at_25_C_kJ_per_mol": {"ωB97M-V": 78.6, "PBE0-D3(BJ)": 75.5, "r²SCAN-D4": 66.5, "LC-ωPBE-D3(BJ)": 75.7, "ωB97M-V in C-PCM": 85.3}, "energy_without_thermal_terms_by_ωB97M-V_kJ_per_mol": 20.9, "note": "By ωB97M-V, with the thermal terms, it lies under a neighbouring minimum, and so is no barrier from that side.", "centre": "Si3", "centre's_charge": 1.62, "centre's_neighbours": [{"atoms": "Si3–H8", "group": "H, which leaves", "length_ang": 1.47, "bond_order": 0.82, "charge": -0.21}, {"atoms": "Si3–O2", "group": "O(Si)", "length_ang": 1.647, "bond_order": 0.71, "charge": -1.01, "hydrogen_bonds_accepted": 0, "angle_from_the_leaving_atom": 118}, {"atoms": "Si3–O4", "group": "O(Si)", "length_ang": 1.687, "bond_order": 0.63, "charge": -1.02, "hydrogen_bonds_accepted": 0, "angle_from_the_leaving_atom": 100}, {"atoms": "Si3–O6", "group": "O(Si)", "length_ang": 1.657, "bond_order": 0.69, "charge": -1.0, "hydrogen_bonds_accepted": 0, "angle_from_the_leaving_atom": 121}, {"atoms": "Si3–O9", "group": "O(O)", "length_ang": 2.164, "bond_order": 0.26, "charge": -0.41, "hydrogen_bonds_accepted": 2, "angle_from_the_leaving_atom": 76}], "other_changing_bonds": [{"atoms": "O9–H24", "length_ang": 1.247, "bond_order": 0.39}, {"atoms": "F11–H24", "length_ang": 1.109, "bond_order": 0.44}]}, {"point": "intermediate 1", "what": "an adduct", "molecules": "Si₄H₁₁O₅⁻ + HF + H₃O⁺ + 2 H₂O", "free_energy_at_25_C_kJ_per_mol": {"ωB97M-V": 82.9, "PBE0-D3(BJ)": 80.8, "r²SCAN-D4": 71.2, "LC-ωPBE-D3(BJ)": 82.2, "ωB97M-V in C-PCM": 88.7}, "energy_without_thermal_terms_by_ωB97M-V_kJ_per_mol": 11.6, "centre": "Si3", "centre's_charge": 1.6, "centre's_neighbours": [{"atoms": "Si3–H8", "group": "H, which leaves", "length_ang": 1.481, "bond_order": 0.81, "charge": -0.21}, {"atoms": "Si3–O2", "group": "O(Si)", "length_ang": 1.654, "bond_order": 0.69, "charge": -1.0, "hydrogen_bonds_accepted": 0, "angle_from_the_leaving_atom": 126}, {"atoms": "Si3–O4", "group": "O(Si)", "length_ang": 1.697, "bond_order": 0.63, "charge": -0.99, "hydrogen_bonds_accepted": 1, "angle_from_the_leaving_atom": 121}, {"atoms": "Si3–O6", "group": "O(Si)", "length_ang": 1.816, "bond_order": 0.47, "charge": -0.96, "hydrogen_bonds_accepted": 1, "angle_from_the_leaving_atom": 90}, {"atoms": "Si3–O10", "group": "O(O)", "length_ang": 1.801, "bond_order": 0.53, "charge": -0.52, "hydrogen_bonds_accepted": 1, "angle_from_the_leaving_atom": 83}]}, {"point": "saddle 2", "what": "Between the two ends of its descents, H8–O9 forms, Si3–H8 breaks, O9–O10 breaks and H25 moves from O12 to O10.", "unstable_mode_per_cm": "670i", "that_mode_mostly_changes": ["H8–O9", "O9–O10", "O10–H25"], "free_energy_at_25_C_kJ_per_mol": {"ωB97M-V": 129.5, "PBE0-D3(BJ)": 103.0, "r²SCAN-D4": 65.5, "LC-ωPBE-D3(BJ)": 142.8, "ωB97M-V in C-PCM": 134.5}, "energy_without_thermal_terms_by_ωB97M-V_kJ_per_mol": 72.4, "centre": "Si3", "centre's_charge": 1.7, "centre's_neighbours": [{"atoms": "Si3–H8", "group": "H, which leaves", "length_ang": 1.589, "bond_order": 0.52, "charge": -0.17}, {"atoms": "Si3–O2", "group": "O(Si)", "length_ang": 1.693, "bond_order": 0.61, "charge": -1.01, "hydrogen_bonds_accepted": 1, "angle_from_the_leaving_atom": 157}, {"atoms": "Si3–O4", "group": "O(Si)", "length_ang": 1.679, "bond_order": 0.62, "charge": -1.01, "hydrogen_bonds_accepted": 1, "angle_from_the_leaving_atom": 95}, {"atoms": "Si3–O6", "group": "O(Si)", "length_ang": 1.654, "bond_order": 0.68, "charge": -1.01, "hydrogen_bonds_accepted": 0, "angle_from_the_leaving_atom": 92}, {"atoms": "Si3–O9", "group": "O(O)", "length_ang": 1.701, "bond_order": 0.66, "charge": -0.54, "hydrogen_bonds_accepted": 1, "angle_from_the_leaving_atom": 63}], "other_changing_bonds": [{"atoms": "H8–O9", "length_ang": 1.729, "bond_order": 0.21}, {"atoms": "O9–O10", "length_ang": 1.698, "bond_order": 0.7}, {"atoms": "O10–H25", "length_ang": 1.379, "bond_order": 0.28}, {"atoms": "O12–H25", "length_ang": 1.088, "bond_order": 0.56}]}, {"point": "the products' complex", "molecules": "Si₄H₁₀O₄ + H₃O⁺ + F⁻ + 3 H₂O", "free_energy_at_25_C_kJ_per_mol": {"ωB97M-V": -423.9, "PBE0-D3(BJ)": -426.0, "r²SCAN-D4": -431.2, "LC-ωPBE-D3(BJ)": -430.5, "ωB97M-V in C-PCM": -421.1}, "energy_without_thermal_terms_by_ωB97M-V_kJ_per_mol": -484.6, "centre": "Si3", "centre's_charge": 1.94, "centre's_neighbours": [{"atoms": "Si3–H8", "group": "H(O), which leaves", "length_ang": 2.291, "bond_order": 0, "charge": 0.4}, {"atoms": "Si3–O2", "group": "O(Si)", "length_ang": 1.611, "bond_order": 0.74, "charge": -1.01, "hydrogen_bonds_accepted": 0}, {"atoms": "Si3–O4", "group": "O(Si)", "length_ang": 1.619, "bond_order": 0.74, "charge": -1.01, "hydrogen_bonds_accepted": 0}, {"atoms": "Si3–O6", "group": "O(Si)", "length_ang": 1.641, "bond_order": 0.7, "charge": -1.01, "hydrogen_bonds_accepted": 1}, {"atoms": "Si3–O9", "group": "OH", "length_ang": 1.622, "bond_order": 0.78, "charge": -0.91, "hydrogen_bonds_accepted": 1}]}], "barrier": {"at_25_C_kJ_per_mol": {"ωB97M-V": 129.5, "PBE0-D3(BJ)": 103.0, "r²SCAN-D4": 71.2, "LC-ωPBE-D3(BJ)": 142.8, "ωB97M-V in C-PCM": 134.5}, "range_over_the_methods_kJ_per_mol": 71.6, "that_range_as_percent_of_ωB97M-V's_barrier": 55, "by_ωB97M-V_it_runs": "from the separate reactants to saddle 2", "its_parts_by_ωB97M-V_kJ_per_mol": {"energy_in_a_vacuum": 55.1, "the_continuum": 17.3, "zero_point_energy": -3.0, "thermal_enthalpy": -3.4, "minus_T_times_entropy": 63.6}, "the_same_rise_by_the_structures'_B3LYP-D4_kJ_per_mol": 105.6}, "rates": [{"celsius": 25, "barrier_by_ωB97M-V_kJ_per_mol": 129.5, "log10_of_the_rate_per_second_with_1_mol_per_L_of_etchant_with_its_parts_together": {"ωB97M-V": -9.9, "PBE0-D3(BJ)": -5.3, "r²SCAN-D4": 0.3, "LC-ωPBE-D3(BJ)": -12.2, "ωB97M-V in C-PCM": -10.8}}, {"celsius": 80, "barrier_by_ωB97M-V_kJ_per_mol": 141.3, "log10_of_the_rate_per_second_with_1_mol_per_L_of_etchant_with_its_parts_together": {"ωB97M-V": -8.0, "PBE0-D3(BJ)": -4.1, "r²SCAN-D4": 0.6, "LC-ωPBE-D3(BJ)": -10.0, "ωB97M-V in C-PCM": -8.8}}], "net_reaction": {"about": "That bond's reaction with the neutral reagent, between separate molecules in the continuum with no explicit water, each at 1 mol/L but for water, which is pure. The path's own products may differ from these, as by taking up water. Against eight measured equilibria, ωB97M-V's net reactions are 28 kJ/mol (109%) too favourable for the four in which HF replaces a borate's OH, and 6 (47%) off on average for the rest.", "smiles": "OO + [SiH3]O[SiH](O[SiH3])O[SiH3] >> O + O[Si](O[SiH3])(O[SiH3])O[SiH3]", "free_energy_at_25_C_kJ_per_mol": {"ωB97M-V": -442.8, "PBE0-D3(BJ)": -436.6, "r²SCAN-D4": -441.3, "LC-ωPBE-D3(BJ)": -443.6, "CCSD(T)": -454.7, "ωB97M-V in C-PCM": -440.8}, "energy_without_thermal_terms_by_ωB97M-V_kJ_per_mol": -461.3}, "starts_in_the_search": 6980, "series": ["Si–H, with SiH₃ or OSiH₃ on the centre, in which what changes is the number of OSiH₃ groups on the centre", "Si(OSiH₃)₃–H with each etchant"], "structures_ang": {"the separate cluster": ["Si 1.276 -0.475 -2.249", "O 0.045 0.480 -1.705", "Si -1.075 0.769 -0.561", "O -0.399 1.595 0.669", "Si 0.950 1.862 1.581", "O -1.669 -0.642 -0.009", "Si -1.509 -1.902 1.044", "H 1.302 -1.741 -1.478", "H 2.558 0.246 -2.074", "H 1.051 -0.760 -3.684", "H -2.163 1.560 -1.137", "H 2.108 1.162 0.973", "H 0.714 1.347 2.949", "H 1.207 3.319 1.628", "H -1.102 -3.111 0.291", "H -2.815 -2.134 1.702", "H -0.480 -1.574 2.061"], "the reactants' complex": ["Si 1.410 -0.312 -2.184", "O 0.414 -0.742 -0.911", "Si 0.516 -0.796 0.725", "O 1.200 0.604 1.240", "Si 2.613 1.074 1.993", "O 1.463 -2.020 1.195", "Si 2.415 -3.335 0.892", "H -0.834 -0.925 1.266", "O -2.165 -1.521 -1.756", "O -2.851 -0.257 -1.706", "F -2.552 2.158 1.786", "O -1.184 1.916 -2.031", "O -0.628 2.652 0.462", "O -3.678 -0.115 0.809", "H 0.613 -0.434 -3.419", "H 1.899 1.069 -1.987", "H 2.558 -1.248 -2.212", "H 2.679 0.467 3.341", "H 3.769 0.634 1.179", "H 2.570 2.548 2.085", "H 3.831 -2.954 1.100", "H 2.034 -4.411 1.834", "H 2.210 -3.781 -0.506", "H -1.250 -1.283 -1.487", "H 0.089 2.047 0.742", "H -3.311 0.711 1.199", "H -1.689 2.578 -2.527", "H -1.782 1.134 -1.961", "H -1.706 2.375 1.206", "H -0.829 2.407 -0.489", "H -4.640 -0.026 0.882", "H -3.187 -0.212 -0.759"], "saddle 1": ["Si -0.388 -1.327 2.602", "O -0.231 -0.228 1.384", "Si -0.822 -0.102 -0.148", "O -1.734 -1.520 -0.228", "Si -1.887 -2.952 -0.999", "O -2.056 0.996 -0.279", "Si -3.701 0.831 -0.371", "H 0.103 -0.332 -1.267", "O 0.373 1.700 -0.218", "O -0.203 2.807 0.504", "F 1.090 2.538 -2.297", "O 3.666 2.173 -1.594", "O 2.736 1.216 0.602", "O 3.062 -1.349 0.717", "H -1.794 -1.401 3.070", "H 0.051 -2.673 2.159", "H 0.477 -0.872 3.714", "H -3.223 -3.035 -1.642", "H -1.755 -4.062 -0.023", "H -0.839 -3.101 -2.043", "H -4.084 0.066 -1.581", "H -4.257 2.201 -0.453", "H -4.232 0.153 0.835", "H 0.704 2.150 -1.333", "H -1.157 2.622 0.365", "H 2.781 2.338 -2.001", "H 4.102 1.527 -2.173", "H 3.222 1.546 -0.241", "H 2.855 0.205 0.662", "H 1.744 1.400 0.388", "H 3.062 -1.696 1.624", "H 2.340 -1.819 0.268"], "intermediate 1": ["Si -2.449 -2.665 -0.848", "O -1.191 -1.628 -1.035", "Si -0.546 -0.176 -0.575", "O 0.260 -0.232 0.918", "Si 1.461 -1.257 1.451", "O 0.985 -0.571 -1.469", "Si 1.243 -1.848 -2.499", "H -0.648 1.092 -1.332", "O -2.543 -0.417 1.278", "O -2.044 0.437 0.214", "F 2.538 1.266 -1.422", "O -2.040 2.871 1.328", "O 2.045 3.182 0.452", "O 0.302 2.206 2.019", "H -3.756 -1.974 -0.950", "H -2.350 -3.655 -1.949", "H -2.354 -3.382 0.446", "H 1.410 -1.218 2.931", "H 2.791 -0.799 0.993", "H 1.205 -2.632 0.971", "H 0.256 -1.865 -3.604", "H 2.597 -1.641 -3.070", "H 1.219 -3.146 -1.787", "H -1.824 -0.376 1.937", "H 2.889 3.368 0.894", "H 1.887 0.470 -1.452", "H -2.154 2.019 0.822", "H -2.080 3.578 0.666", "H 2.246 2.493 -0.222", "H 1.018 2.645 1.408", "H 0.258 1.253 1.712", "H -0.629 2.600 1.774"], "saddle 2": ["Si -0.259 -2.718 0.955", "O -0.761 -1.450 0.039", "Si 0.003 -0.295 -0.936", "O 1.431 -0.156 -0.065", "Si 3.032 -0.192 -0.488", "O 0.252 -1.196 -2.300", "Si 0.180 -2.697 -2.964", "H 0.179 1.072 -1.727", "O -1.218 0.872 -0.729", "O -2.500 0.544 0.335", "F -1.429 4.143 1.580", "O -1.558 1.627 2.341", "O -1.334 3.581 -0.740", "O 0.864 0.760 2.515", "H -1.402 -3.645 1.125", "H 0.861 -3.432 0.289", "H 0.197 -2.254 2.289", "H 3.291 0.752 -1.602", "H 3.808 0.206 0.706", "H 3.412 -1.561 -0.908", "H -0.806 -3.545 -2.249", "H 1.515 -3.339 -2.893", "H -0.225 -2.562 -4.383", "H -0.539 3.934 -1.172", "H -1.994 1.146 1.468", "H -2.300 -0.411 0.441", "H -1.507 2.601 2.146", "H -0.596 1.286 2.429", "H 1.117 0.420 1.627", "H -1.252 2.593 -0.788", "H 0.908 -0.013 3.100", "H -1.369 3.932 0.557"], "the products' complex": ["Si 2.326 0.133 1.123", "O 1.004 -0.005 0.161", "Si -0.107 -0.659 -0.806", "O 0.588 -1.576 -1.944", "Si 1.893 -2.421 -2.493", "O -1.086 -1.596 0.120", "Si -1.981 -2.993 -0.023", "H -1.742 0.923 -1.077", "O -0.961 0.497 -1.558", "O -1.680 2.042 1.737", "F -2.837 1.600 -0.281", "O -1.269 -0.369 2.704", "O 0.546 2.865 -1.694", "O 0.549 3.181 1.016", "H 3.213 1.185 0.577", "H 1.895 0.491 2.494", "H 3.051 -1.160 1.155", "H 1.751 -3.844 -2.110", "H 3.131 -1.862 -1.899", "H 1.936 -2.297 -3.968", "H -1.076 -4.132 -0.300", "H -2.958 -2.846 -1.126", "H -2.678 -3.187 1.266", "H 0.040 2.025 -1.764", "H -2.242 1.845 0.794", "H -0.800 2.482 1.483", "H -1.144 -0.896 1.890", "H -0.445 -0.474 3.206", "H 1.419 2.663 -2.065", "H 0.603 3.107 0.027", "H -1.473 1.147 2.151", "H 0.535 4.132 1.202"]}, "run_times": ["search by a learned potential (OrbMol-v2) plus a model of solvation (32 atoms): 877 s on 32 vCPUs (Intel Xeon).", "convergence of saddles, with the descents to their ends, by B3LYP-D4 in C-PCM water, in PySCF, 3 runs (32 atoms): 203 to 1,134 s each on 16 vCPUs (AMD EPYC, Intel Xeon).", "relaxation of the lowest candidates by B3LYP-D4 in C-PCM water, in PySCF, 3 runs (32 atoms): 586 to 1,267 s each on 16 vCPUs (AMD EPYC, Intel Xeon).", "vibrations by B3LYP-D4 in C-PCM water, in PySCF, 5 runs (32 atoms): 769 to 1,851 s each on 32 vCPUs (AMD EPYC, Intel Xeon).", "search by a learned potential (OrbMol-v2) plus a model of solvation, 3 runs (15 to 18 atoms): 213 to 381 s each on 16 vCPUs (AMD EPYC).", "relaxation of the lowest candidates by B3LYP-D4 in C-PCM water, in PySCF, 2 runs (17 to 18 atoms): 175 to 395 s each on 8 vCPUs (AMD EPYC).", "vibrations by B3LYP-D4 in C-PCM water, in PySCF, 2 runs (17 to 18 atoms): 191 to 315 s each on 16 vCPUs (AMD EPYC).", "relaxation of the lowest candidates by B3LYP-D4 in C-PCM water, in PySCF, 3 runs (3 to 15 atoms): 17 to 128 s each on 4 vCPUs (AMD EPYC).", "vibrations by B3LYP-D4 in C-PCM water, in PySCF, 3 runs (3 to 15 atoms): 7 to 336 s each on 4 vCPUs (AMD EPYC).", "search by a learned potential (OrbMol-v2) plus a model of solvation, 2 runs (3 to 4 atoms): 10 to 60 s each on 4 vCPUs (AMD EPYC).", "def2-TZVPD single points in PySCF, in four functionals in SMD water, and in ωB97M-V also in C-PCM and a vacuum, 5 runs (32 atoms): 789 to 911 s each on 8 vCPUs (AMD EPYC).", "def2-TZVPD single points in PySCF, in four functionals in SMD water, and in ωB97M-V also in C-PCM and a vacuum, 5 runs (3 to 18 atoms): 18 to 286 s each on 4 vCPUs (AMD EPYC)."]}